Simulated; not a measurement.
{"formula": "Rh2NiAl", "space_group": "P4/mmm", "property": "optical response and colour of a metal", "method": {"name": "r²SCAN", "program": "dft", "known_error": "In our tests on 21 metals, its reflectance near 633 nm missed the measured one by 4 percentage points in the median, but by 19 to 28 in copper, TiN and AuAl₂, and in an earlier test by 38 in VN."}, "notes": ["The spectrum is that of independent particles, without local fields or spin–orbit coupling. The free electrons' damping isn't calculated, but taken as 0.1 eV. The transitions between bands are smeared by 0.1 eV, and their lifetimes, which would smooth peaks and dips, are left out.", "A reflectance is a flat surface's at normal incidence, and the colour is that of its mirror reflection in daylight. They and ε are means over polarisations. The film is free-standing and has that mean ε, and the sunlight is AM1.5G. The sphere is far smaller than the wavelength, and a value for a range is a mean over photon energy.", "These are the figures of the magnetic order that is given, and can change much with that order. The plasma energy and colour can be far off if the moments are false.", "The lowest plasmon is taken as the first energy at which ε₁ rises through zero with an ε₂ under 2, or under 5 if that zero is sharp. The strongest peak of energy loss can lie far higher. Over 8 eV ε₁ often grazes zero, so the plasmon can be many eV wide, and another zero could have counted. Its energy hasn't been tested against measurement.", "The remaining notes are on the crystal's structure and ground state.", "r²SCAN can give a metal moments that are too large, or that the real one lacks, and can choose the wrong order."], "structure": {"cell": {"a": 4.143, "c": 2.977}, "sites": [["Rh", "2e", 0, 0.5, 0.5], ["Ni", "1a", 0, 0, 0], ["Al", "1c", 0.5, 0.5, 0]], "relaxed_in": "r²SCAN", "starting_structure": "a calculated one from the Open Quantum Materials Database"}, "values": {"unscreened_plasma_energy_of_free_electrons_eV": 2.95, "least_unscreened_plasma_energy_over_polarisations_eV": 2.44, "polarisation_of_plasmon_and_onset": "across c", "lowest_plasmon_eV": 19.33, "interband_onset_eV": null, "reflectance_percent": {"450 nm": 58, "550 nm": 61, "633 nm": 62, "650 nm": 62}, "permittivity_at_633_nm": {"ε1": -4.6, "ε2": 27}, "interband_ε2": {"0.5 eV": 66, "0.75 eV": 73, "1 eV": 57, "1.25 eV": 39, "1.5 eV": 33, "2 eV": 26, "3 eV": 14, "5 eV": 5.5}, "plasmonic_quality_−ε1/ε2_at_633_nm": 0.17, "colour_CIELAB": {"L*": 82, "a*": -1, "b*": 3, "C*": 3}, "sunlight_absorbed_by_an_opaque_piece_percent": 37, "daylight_through_a_10_nm_film_percent": 18, "width_of_hyperbolic_range_eV": 0.0, "absorption_of_a_small_sphere_in_water_um2_per_um3": {"400 to 700 nm": 14, "700 to 1350 nm": 3.9}, "mean_interband_ε2_from_800_to_2500_nm": 55}, "ground_state": {"method": "r²SCAN", "program": "dft", "energy_above_hull_meV_per_atom": 24, "magnetic_order": "antiferromagnetic"}, "notes_on_the_results": {"notes": ["The free electrons' plasma energy is 2.95 eV (3.2 across c and 2.4 along c). The plasmon is given for light polarised across c, where the crystal conducts best. That polarisation's ε₁ first rises through zero at 0.44 eV, but with an ε₂ of 75 that is too damped to count as a plasmon. The lowest zero that is sharp, or has little loss, is the plasmon at 19.33 eV.", "Up to 8 eV, the mean ε₂ of the transitions between bands has a local peak of 6.2 at 6.8 eV. For light polarised across c, the ε₂ of the transitions between bands is already over 1 at 0.3 eV, the lowest energy that is looked at, so no onset is given. A clear window, in which it stays under 1 just above the plasmon, is looked for only where the plasmon lies under 5 eV.", "The absorption of a small sphere of it in water has no strong, clear peak between 0.5 and 5 eV, but rises to 92 μm² per μm³ by 5 eV. The sphere's plasmon needs ε₁ near −3.5 and a small ε₂.", "From 6.79 eV to 7.26 eV, ε₁ is negative for one polarisation and positive for another, and that is the widest of several such stretches. But to count as hyperbolic it has to be larger in size than ε₂ in both, and no such range is 0.05 eV wide. Within that stretch it comes nearest at 6.90 eV, where ε is 0.68 + 5.6i across c and −0.78 + 6.3i along c."]}, "run_times": {"this_property": ["r²SCAN single point with independent-particle optics (8 atoms, 2,016 k-points, 1,008-point k-mesh for the optics, 120 bands, k·p interpolation between the k-points, spin-polarised): 76 s on 16 vCPUs (AMD EPYC)."]}}